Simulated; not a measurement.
{"formula": "Sr2Cu6P5", "space_group": "I4/mmm", "property": "electron–phonon coupling and superconductivity", "method": {"name": "Harmonic phonons and their coupling to the electrons by linear response in r²SCAN, without spin–orbit coupling, and then the isotropic Eliashberg equations, with an assumed μ* of 0.13, the conventional value (arXiv:cond-mat/9604124), which we take at the phonons' root mean square energy", "program": "dft", "known_error": "In our tests on 39 superconductors it gave 0.3 to 5.5 times the measured transition temperature, and typically 1.3 times, on 20 its λ was typically 1.5 times the value inferred from experiment, and a few metals that hardly superconduct, or don't, got transitions of up to 12 K."}, "notes": ["The mesh of phonons stands for a supercell 12 Å wide. The electrons' smearing of 0.4 eV, with which the phonons were calculated, can hide a weak charge-density wave. For the sums over the Fermi surface, the phonons and their coupling were interpolated onto a much denser mesh.", "A transition temperature of zero means that none was found down to 0.1 K.", "Our own script gets the gap at 0 K, which is Δ and not 2Δ, from the isotropic transition by Mitrović's fit, the coherence length from that gap, and the penetration depth from λ and the plasma energy, as means over directions for a crystal without defects."], "caution": "Some of these results are doubtful; see the notes after them.", "values": {"electron_phonon_coupling_lambda": 0.39, "lambda_by_the_element_that_moves": {"Sr": 0.03, "Cu": 0.24, "P": 0.12}, "three_lowest_branches_share_of_lambda_percent": 35, "most_strongly_coupled_share_of_the_zone_that_gives_half_of_lambda_percent": 22, "superconducting_temperature_K": 0.14, "superconducting_temperature_at_other_mu_star_K": {"0.10": 0.36, "0.16": 0}, "superconducting_temperature_anisotropic_K": 0.59, "superconducting_temperature_by_mcmillans_formula_K": 0.18, "superconducting_temperature_by_allen_and_dynes_formula_K": 0.18, "superconducting_gap_meV": 0.022, "london_penetration_depth_nm": 76, "coherence_length_nm": 3800, "sommerfeld_coefficient_with_phonon_enhancement_mJ_per_K2_per_mol_of_formula_units": 7.9, "states_of_both_spins_at_fermi_level_per_eV_per_atom": 0.19, "plasma_energy_eV": 3.1, "root_mean_square_fermi_speed_1e6_m_per_s": 0.55, "coupling_weighted_logarithmic_mean_phonon_energy_meV": 11, "coupling_weighted_root_mean_square_phonon_energy_meV": 18, "lambda_times_mean_square_phonon_energy_meV2": 130, "phonon_energy_below_which_half_of_lambda_lies_meV": 8.8, "highest_phonon_energy_meV": 44}, "structure": {"cell": {"a": 4.092, "c": 24.53}, "sites": [["Sr", "4e", 0, 0, 0.1487], ["Cu", "4d", 0, 0.5, 0.25], ["Cu", "8g", 0, 0.5, 0.0519], ["P", "2a", 0, 0, 0], ["P", "4e", 0, 0, 0.3015], ["P", "4e", 0, 0, 0.3964]], "relaxed_in": "r²SCAN", "starting_structure": "a measured one from the Crystallography Open Database"}, "ground_state": {"method": "r²SCAN", "program": "dft", "energy_above_hull_meV_per_atom": 13, "magnetic_order": "none"}, "notes_on_the_results": {"notes": ["The anisotropic transition temperature is from equations that let the gap vary over the Fermi surface, and follow the density of states away from the Fermi level. At a quarter of that temperature, the middle 90% of the states at the Fermi level have gaps of 0.012 to 0.121 meV, a spread of 206% of their mean. With a transition under 1 K, that spread is unsure, and isn't among the values.", "With an eighth of the points on the mesh for the Fermi surface, λ comes out within 1%, and the transition within 0.1 K. The full mesh's density of states is within 3% of the converged one. The phonons' own mesh wasn't refined. The phonons were calculated directly at none of the wavevectors that would double the primitive cell, so an instability there could be missed.", "A run warned that the anisotropic equations gave gaps of both signs. An assumed μ* can then stand for too little repulsion, so their transition temperature may be too high.", "The anisotropic transition temperature is over three times the isotropic one. It and the gaps' spread may rest on the coupling between a few states, which the mesh may not resolve."]}, "run_times": {"this_property": ["r²SCAN single point, 2 runs (13 atoms): 9 s (49 k-points) and 15 s (576 k-points) on 4 vCPUs.", "r²SCAN relaxation (13 atoms, 243 k-points, 3 steps): 18 s on 4 vCPUs (Intel Xeon 6975P-C).", "r²SCAN DFPT electron–phonon coupling with its ground state, Boltzmann resistivity and Eliashberg equations (13 atoms, 243 k-points, 9-point q-mesh, 4,608-point fine k- and q-mesh): 52 min on 60 vCPUs (Intel Xeon).", "Together these used 52 vCPU-hours."]}}